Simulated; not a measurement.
{"formula": "MgGa2TeSe6", "space_group": "C2/c", "property": "effective masses", "method": {"name": "r²SCAN+rVV10 without spin–orbit coupling or phonons, as the bare bands' conductivity masses, averaged over each edge's carriers at 300 K", "program": "The DFT code and BoltzTraP2 26.3.1", "known_error": "In our tests against HSE06 with spin–orbit coupling, r²SCAN's mean masses were 8% off for the electrons of 12 semiconductors and 13% off for the holes of nine, which were mostly too light."}, "notes": ["A carrier's mass is the harmonic mean over directions.", "The distance to the next band is the least at one k-point, among the states within 0.1 eV of the edge.", "Spin–orbit coupling on its heavy atoms can change the masses markedly.", "Coordinates of k are in the reciprocal axes of the conventional cell.", "The remaining notes are on the crystal's structure and ground state.", "Without spin–orbit coupling, a narrow gap in r²SCAN+rVV10 of a compound of Sb, Te, Hg or Tl can be too wide as well as too narrow."], "structure": {"cell": {"a": 13.027, "b": 11.183, "c": 7.073, "beta": 104.98}, "sites": [["Mg", "4e", 0, 0.1032, 0.25], ["Ga", "8f", 0.195, 0.4082, 0.2412], ["Te", "4e", 0, 0.7384, 0.25], ["Se", "8f", 0.1077, 0.0891, 0.6351], ["Se", "8f", 0.131, 0.4287, 0.5275], ["Se", "8f", 0.1425, 0.2151, 0.1125]], "relaxed_in": "r²SCAN+rVV10", "starting_structure": "a calculated one from the Alexandria database"}, "values": {"electron_mass_mₑ": 0.51, "electron_masses_by_direction_mₑ": {"along b": 0.27, "at 12° from [10−1]": 0.62, "at 22° from [101]": 1.6}, "electron_density_of_states_mass_mₑ": 1.5, "effective_density_of_conduction_states_at_300_K_per_cm3": 4.6e+19, "conduction_bottom_at": "near k = (0.48, 0, −0.09)", "distance_to_the_next_conduction_band_eV": 0.24, "hole_mass_mₑ": 0.87, "hole_masses_by_direction_mₑ": {"at 5° from [101]": 0.36, "at 21° from c": 2.0, "along b": 4.5}, "hole_density_of_states_mass_mₑ": 2.4, "effective_density_of_valence_states_at_300_K_per_cm3": 9.2e+19, "valence_top_at": "near k = (1, 0, −0.3)", "distance_to_the_next_valence_band_eV": 0.06}, "ground_state": {"method": "r²SCAN+rVV10", "program": "dft", "energy_above_hull_meV_per_atom": 79, "magnetic_order": "none"}, "run_times": {"this_property": ["r²SCAN+rVV10 single point with band energies, 6 runs (20 atoms, 24 k-points): from 26 s (bands at 39 k-points) to 2.3 min (bands at 320 k-points) on 16 vCPUs, summing to 5.8 min.", "r²SCAN+rVV10 single point with band energies (20 atoms, 24 k-points, bands at 2 k-points): 25 s on 4 vCPUs (Intel Xeon).", "BoltzTraP2, band interpolation and Boltzmann transport (20 atoms, 6 bands, 794 irreducible k-points): 25 s on 4 vCPUs (Intel Xeon).", "Together these used 96 vCPU-minutes."]}}